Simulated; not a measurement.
{"subject": "Diffusion of one Rh adatom at a close-packed step of V(110)", "series": ["Adatoms at a close-packed step of V(110), in which the adatom changes", "Rh adatoms at a close-packed step of metals' bcc (110) faces, in which the substrate's metal changes"], "substrate": "The cell has V₈₀ and one adatom, in 10.25 × 11.07 Å at 90°, and is 24.1 Å high. It was cut from the bcc crystal (a = 2.959 Å in PBEsol), with close-packed rows along x, and its lowest 40 atoms are held. The slab is the vicinal (5 4 1) face, whose straight steps have no kinks and lie only four or five rows apart. In PBEsol the slab's moments of over 0.3 μB are all parallel. The clean slab was relaxed in each semilocal method, also from one random shake, which found nothing lower by over 0.02 eV. No other reconstruction was tried, whatever the real face does.", "method": {"PBEsol": "Plane-wave PAW in the DFT code, with a cutoff of 420 eV (the middle of a smooth one), 3 × 3 k-points centred on Γ, Gaussian smearing of 0.15 eV extrapolated to zero, and a dipole correction. Spin is collinear, with a free moment. Each site and saddle is converged to 0.03 eV/Å on DFT's own forces, and each saddle's DFT curvature along its path is negative or nearly zero, unless a doubt says otherwise. Forces had an SCF tolerance of 1e-6 eV an atom, which is looser than the default. Each energy had the default, and the program's search for lower electronic states. In a magnetic slab that search keeps the order of the slab's moments.", "r²SCAN+rVV10": "Converged in the same way at its own lattice constant (+0.6%), with a cutoff of 450 eV. PBEsol's points didn't give its barriers, so it had a search of its own, from those paths.", "RPBE": "Converged in the same way at its own lattice constant (+2.1%), with a cutoff of 420 eV. Its points began at PBEsol's, and it had no search of its own for other sites or paths.", "search": "The learned potential PET-OMat-S v1.0.0 and then PET-OMAD-S v1.0.0, corrected to this case's 46 PBEsol points, proposed the structures. From 21 unlike places it found 4 sites and traced 5 paths between sites, and 2 exchanges with one surface atom, of which DFT followed the lowest if it came within about 0.6 eV of the hops. Every energy here is DFT's, but which sites a saddle joins, and the stability of each point in other directions, rest on that corrected potential.", "left_out": "The energies have no zero-point or thermal part, and no spin–orbit coupling. The cell is neutral, and the surface has no defects but those named."}, "known_errors": ["Against 5 measured barriers along steps, r²SCAN+rVV10's median error is 35% (0.27 eV), and against 10 measured Ehrlich–Schwoebel barriers it is 0.15 eV (120% of their mean size), with 0.68 eV the worst. PBEsol's are 39% and 136%, and RPBE's 30% and 98%. Always guessing the median measured value would err by 18% and 0.05 eV (44%), so both miss our marks. It was noticed afterwards that one measured descent probably counts from a trap at the step's brink. Counted so, r²SCAN+rVV10's median error falls to 0.10 eV (85%), which still misses. Real steps have kinks, at which descent can be easier. On flat faces, mostly of metals, r²SCAN+rVV10's barriers have a median error of 26% against 87 measurements, which misses our mark of 20%.", "Against 26 measured adsorption energies of metal atoms, nearly all on metals, r²SCAN+rVV10's median error is 26% (0.53 eV; always guessing the measured median gives 15%), and it binds too strongly in 21. That misses our mark of 10%.", "A harder search from other starts, begun on another potential, was made for 7 random cases of this sort (1 slower one had not ended, and may do worse). It changed none of 27 barriers by over 0.03 eV, and 1 more had a value in only one of the searches. Rearranged structures are only met by chance, and it met one over 0.1 eV below the usual search's lowest in none of those cases.", "In 4 random cases at steps, one more layer with a finer k-mesh and more vacuum changed barriers by a mean of 0.02 eV (4% of their mean size) and at most 0.05 eV, and adsorption energies by a mean of 0.01 eV (1% or less of their mean size) and at most 0.01 eV. It changed one case's Ehrlich–Schwoebel barriers by more, from +0.09 to -0.06 eV by a hop, and from -0.07 to -0.16 by exchange. Wider terraces weren't tried. "], "meanings": "An adsorption energy is from the clean slab and the free atom, and is negative where the atom binds. The terrace's hop runs along the step, between the first and second rows behind the edge's own. A barrier for descending counts from the lowest site at the brink, or from the terrace's if the brink has none. An Ehrlich–Schwoebel barrier is the descent's saddle less that of the terrace's hop. In an exchange the adatom takes the place of an atom of the edge, and pushes it out to the step's foot. Exchange on the terrace and along the foot isn't covered, though on some (100) faces it is the terrace's easier move.", "doubts": ["Some of these results are doubtful; see the notes after them."], "energies_eV": {"barrier for hopping on the terrace": {"PBEsol": 0.348, "r²SCAN+rVV10": 0.392, "RPBE": 0.345}, "barrier for hopping along the step's foot": {"PBEsol": 0.377, "r²SCAN+rVV10": 0.49, "RPBE": 0.38}, "barrier for descending by a hop": {"PBEsol": 1.442, "r²SCAN+rVV10": 1.608, "RPBE": 1.366}, "Ehrlich–Schwoebel barrier, by a hop": {"PBEsol": 1.212, "r²SCAN+rVV10": 1.483, "RPBE": 1.165}, "barrier for descending by exchange": {"PBEsol": 0.382, "r²SCAN+rVV10": 0.348, "RPBE": 0.453}, "Ehrlich–Schwoebel barrier, by exchange": {"PBEsol": 0.151, "r²SCAN+rVV10": 0.223, "RPBE": 0.253}, "energy at the step's foot, from the terrace": {"PBEsol": -0.655, "r²SCAN+rVV10": -0.449, "RPBE": -0.441}, "adsorption energy at the step's foot": {"PBEsol": -7.808, "r²SCAN+rVV10": -6.832, "RPBE": -6.328}, "adsorption energy in the rearranged structure": {"PBEsol": -7.941}}, "agreement_between_methods": ["The barrier for hopping along the step's foot spans 0.113 eV among these 3 methods, or 27% of their mean size.", "The adsorption energy at the step's foot spans 1.480 eV among these 3 methods, or 21% of their mean size.", "Of descent by a hop and descent by exchange, descent by exchange is lower in PBEsol, r²SCAN+rVV10 and RPBE.", "They agree on the sign of each energy that more than one of them gives."], "rates_per_second": {"about": "At 25, 100, 250 and 400 °C, for crossing one copy of that saddle from the site that its barrier counts from, by transition-state theory with no tunnelling or recrossing. Every method takes PBEsol's prefactors, which treat the adatom alone, on a held slab, as a quantum harmonic oscillator. The prefactors haven't been checked against measurements, and an error of 0.1 eV in a barrier changes a rate 49-fold at 25 °C and 5.6-fold at 400 °C.", "hopping on the terrace": {"prefactor": "1.7e12, 1.7e12, 1.7e12, 1.7e12 (from vibrations of 1.7, 3.4 and 6.4 THz at the site, and 3.3 and 6.3 THz across the saddle)", "PBEsol": "2.3e6, 3.4e7, 7.6e8, 4.3e9", "r²SCAN+rVV10": "4.1e5, 8.7e6, 2.9e8, 2.0e9", "RPBE": "2.5e6, 3.8e7, 8.1e8, 4.5e9", "fastest_over_slowest": "6.2, 4.3, 2.8, 2.2"}, "hopping along the step's foot": {"prefactor": "2.1e12, 2.1e12, 2.1e12, 2.1e12 (from vibrations of 2.2, 2.9 and 5.4 THz at the site, and 3.1 and 5.5 THz across the saddle)", "PBEsol": "8.8e5, 1.7e7, 4.9e8, 3.1e9", "r²SCAN+rVV10": "1.1e4, 5.0e5, 4.0e7, 4.5e8", "RPBE": "7.9e5, 1.5e7, 4.5e8, 3.0e9", "fastest_over_slowest": "81, 34, 12, 7"}, "descending by a hop": {"prefactor": "1.8e12, 1.8e12, 1.8e12, 1.8e12 (from vibrations of 1.8, 3.2 and 6.3 THz at the site, and 3.2 and 6.1 THz across the saddle)", "PBEsol": "7.5e-13, 5.9e-8, 2.3e-2, 2.8e1", "r²SCAN+rVV10": "1.2e-15, 3.4e-10, 5.7e-4, 1.6e0", "RPBE": "1.4e-11, 6.3e-7, 1.2e-1, 1.1e2", "fastest_over_slowest": "1.2e4, 1.9e3, 2.1e2, 65"}, "descending by exchange": {"prefactor": "1.7e12, 1.7e12, 1.7e12, 1.7e12 (assumed to be that for hopping on the terrace, so these rates may be tenfold off or more)", "PBEsol": "6.0e5, 1.2e7, 3.6e8, 2.4e9", "r²SCAN+rVV10": "2.3e6, 3.4e7, 7.6e8, 4.3e9", "RPBE": "3.8e4, 1.3e6, 7.4e7, 7.0e8", "fastest_over_slowest": "60, 26, 10, 6.1"}}, "sites_and_saddles_in_PBEsol": {"terrace site": {"nearest_neighbours_A": "2 V at 2.30, 1 V at 2.61, 1 V at 2.69", "distance_beyond_the_edge's_row_A": -3.58, "height_over_the_edge's_row_A": 1.85, "most_displaced_atom_of_the_slab": "V, by 0.13 Å", "adatom's_Bader_charge_e": -0.88, "adatom's_Hirshfeld_moment_muB_along_the_top_layer's": 0.0, "change_in_the_work_function_eV": -0.16, "atoms_around_the_adatom_A": "Rh 0.00 0.00 0.00; V -0.81 -1.57 -1.47; V 0.95 0.87 -1.91; V -1.63 0.88 -1.83; V 1.72 -1.52 -1.41; V 0.07 -0.69 -3.66; V 0.09 3.21 -2.26; V -3.37 -1.51 -1.47; V 3.51 0.82 -1.89; V 0.13 -3.95 -1.16"}, "saddle on the terrace": {"energy_over_the_terrace_site_eV": 0.348, "nearest_neighbours_A": "1 V at 2.26, 1 V at 2.27", "distance_beyond_the_edge's_row_A": -3.55, "height_over_the_edge's_row_A": 1.87, "most_displaced_atom_of_the_slab": "V, by 0.28 Å", "adatom's_Bader_charge_e": -0.84, "adatom's_Hirshfeld_moment_muB_along_the_top_layer's": 0.0, "change_in_the_work_function_eV": -0.14, "adatom's_rough_share_of_the_motion_along_the_path": 0.92, "atoms_around_the_adatom_A": "Rh 0.00 0.00 0.00; V 0.51 -1.60 -1.51; V -0.46 1.00 -1.98; V -2.00 -1.40 -1.40; V 2.05 0.84 -1.82; V -2.96 0.94 -1.92; V 2.99 -1.53 -1.47; V -1.26 -0.65 -3.67; V 1.30 -0.63 -3.67; V -1.17 -3.73 -1.20; V 1.33 3.22 -2.29"}, "site at the brink": {"energy_over_the_terrace_site_eV": 0.117, "nearest_neighbours_A": "1 V at 2.29, 1 V at 2.32, 1 V at 2.55, 1 V at 2.72", "distance_beyond_the_edge's_row_A": -1.1, "height_over_the_edge's_row_A": 1.78, "most_displaced_atom_of_the_slab": "V, by 0.15 Å", "adatom's_Bader_charge_e": -0.89, "adatom's_Hirshfeld_moment_muB_along_the_top_layer's": 0.0, "change_in_the_work_function_eV": -0.1, "atoms_around_the_adatom_A": "Rh 0.00 0.00 0.00; V -0.65 -1.56 -1.55; V 1.03 0.92 -1.87; V -1.56 0.91 -1.81; V 1.87 -1.34 -1.45; V 0.19 -0.66 -3.64; V -3.20 -1.31 -1.52; V 0.18 3.28 -2.30; V 3.58 0.85 -1.84"}, "saddle of the descent by a hop": {"energy_over_the_terrace_site_eV": 1.559, "nearest_neighbours_A": "1 V at 2.22, 1 V at 2.23", "distance_beyond_the_edge's_row_A": 0.71, "height_over_the_edge's_row_A": 1.47, "most_displaced_atom_of_the_slab": "V, by 0.19 Å", "adatom's_Bader_charge_e": -0.65, "adatom's_Hirshfeld_moment_muB_along_the_top_layer's": 0.01, "change_in_the_work_function_eV": -0.05, "adatom's_rough_share_of_the_motion_along_the_path": 0.93, "atoms_around_the_adatom_A": "Rh 0.00 0.00 0.00; V 1.41 0.49 -1.64; V -1.41 0.46 -1.67; V 0.42 2.72 -1.82; V 0.41 -1.22 -3.08; V -0.40 1.20 -3.65; V -2.24 2.82 -1.90; V -2.19 -1.25 -3.20"}, "saddle of the descent by exchange": {"energy_over_the_terrace_site_eV": 0.499, "nearest_neighbours_A": "1 V at 2.28, 1 V at 2.36, 1 V at 2.56, 1 V at 2.73, 1 V at 2.74", "distance_beyond_the_edge's_row_A": -0.68, "height_over_the_edge's_row_A": 0.9, "most_displaced_atom_of_the_slab": "V, by 1.36 Å, with its neighbours 1 V at 2.14, 1 Rh at 2.28, 1 V at 2.38 Å", "adatom's_Bader_charge_e": -1.1, "adatom's_Hirshfeld_moment_muB_along_the_top_layer's": 0.01, "change_in_the_work_function_eV": 0.02, "adatom's_rough_share_of_the_motion_along_the_path": 0.58, "atoms_around_the_adatom_A": "Rh 0.00 0.00 0.00; V 0.14 -2.18 -0.66; V -1.03 1.79 -1.14; V 1.71 1.57 -1.08; V -2.52 -0.71 -0.80; V 0.77 -0.09 -2.63; V 2.57 -0.88 -0.71; V -1.78 0.00 -2.81; V -0.96 -2.51 -2.46; V 1.75 -2.48 -2.38; V -0.04 2.38 -3.24; V -3.55 1.59 -1.06"}, "site at the step's foot": {"energy_over_the_terrace_site_eV": -0.655, "nearest_neighbours_A": "1 V at 2.32, 1 V at 2.47, 1 V at 2.54, 2 V at 2.74, 1 V at 2.77", "distance_beyond_the_edge's_row_A": 2.34, "height_over_the_edge's_row_A": -0.07, "most_displaced_atom_of_the_slab": "V, by 0.11 Å", "adatom's_Bader_charge_e": -1.05, "adatom's_Hirshfeld_moment_muB_along_the_top_layer's": 0.0, "change_in_the_work_function_eV": 0.03, "atoms_around_the_adatom_A": "Rh 0.00 0.00 0.00; V 0.77 0.73 -2.07; V -0.94 -1.69 -1.52; V -0.95 2.34 -0.30; V 1.55 2.23 -0.37; V -1.82 0.70 -1.93; V 1.66 -1.66 -1.47; V -0.09 -0.84 -3.77; V 3.32 0.72 -1.93; V -0.13 3.10 -2.44; V -3.48 -1.67 -1.50; V -3.50 2.25 -0.40; V -0.08 -4.03 -1.12"}, "saddle along the step's foot": {"energy_over_the_terrace_site_eV": -0.278, "nearest_neighbours_A": "1 V at 2.28, 1 V at 2.43, 1 V at 2.44", "distance_beyond_the_edge's_row_A": 2.29, "height_over_the_edge's_row_A": -0.08, "most_displaced_atom_of_the_slab": "V, by 0.21 Å", "adatom's_Bader_charge_e": -1.01, "adatom's_Hirshfeld_moment_muB_along_the_top_layer's": 0.0, "change_in_the_work_function_eV": 0.06, "adatom's_rough_share_of_the_motion_along_the_path": 0.91, "atoms_around_the_adatom_A": "Rh 0.00 0.00 0.00; V -0.37 0.72 -2.13; V 0.63 -1.78 -1.52; V 0.45 2.38 -0.25; V 2.17 0.68 -1.85; V -1.91 -1.71 -1.43; V -2.00 2.28 -0.31; V -2.87 0.65 -1.93; V 2.99 2.30 -0.30; V 3.14 -1.75 -1.45; V -1.17 -0.93 -3.75; V 1.42 -0.88 -3.73; V -1.22 3.08 -2.44; V 1.35 3.06 -2.42"}, "rearranged structure": {"energy_over_the_terrace_site_eV": -0.787, "nearest_neighbours_A": "1 V at 2.39, 1 V at 2.49, 1 V at 2.58, 3 V at 2.59", "distance_beyond_the_edge's_row_A": -0.05, "height_over_the_edge's_row_A": 0.06, "most_displaced_atom_of_the_slab": "V, by 2.56 Å, with its neighbours 1 V at 2.20, 1 V at 2.41 Å", "adatom's_Bader_charge_e": -1.33, "adatom's_Hirshfeld_moment_muB_along_the_top_layer's": 0.0, "change_in_the_work_function_eV": -0.06, "atoms_around_the_adatom_A": "Rh 0.00 0.00 0.00; V 0.80 0.78 -2.11; V -0.93 -1.67 -1.60; V 0.93 -2.40 0.22; V 2.59 -0.10 -0.03; V -2.59 0.01 -0.05; V -0.97 2.38 -0.37; V -1.81 0.76 -2.10; V 1.68 -1.66 -1.70; V 1.65 2.37 -0.38; V -0.06 -0.83 -3.92; V -0.05 3.14 -2.53; V 3.37 0.74 -2.09"}}, "clean_surface": {"work_function_eV": {"PBEsol": 4.48, "r²SCAN+rVV10": 4.45, "RPBE": 4.24}, "largest_Hirshfeld_moment_of_an_atom_muB": {"PBEsol": 0.64, "r²SCAN+rVV10": 2.31, "RPBE": 1.67}}, "free_atom": {"moment_muB": {"PBEsol": 3.0, "r²SCAN+rVV10": 3.0, "RPBE": 3.0}}, "notes_on_the_results": {"doubts": ["The search met a structure in which the atom has gone beneath the surface, or displaced or reacted with its atoms, and which is 0.13 eV lower in PBEsol and 0.30 eV lower in r²SCAN+rVV10. So any barriers are those of a metastable adatom, and the barrier to that structure, which wasn't calculated, may be lower.", "For the saddle on the terrace, the program warned in r²SCAN+rVV10 that a lower magnetic order may exist.", "For the clean slab, the program warned in RPBE of saddle point.", "For the saddle on the terrace, the program warned in RPBE that it couldn't confirm the electronic state as the lowest."]}, "run_times": ["r²SCAN+rVV10 relaxation of a bulk metal in the DFT code (1 atoms): 10 s on 8 vCPUs (AMD EPYC).", "r²SCAN+rVV10 relaxation of a clean slab (80 atoms): 12,886 s on 16 vCPUs (AMD EPYC).", "PBEsol relaxation of a bulk metal in the DFT code (1 atoms): 11 s on 8 vCPUs (AMD EPYC).", "PBEsol relaxation of a clean slab, 2 runs (80 atoms): 578 to 2,533 s each on 16 vCPUs (Intel Xeon).", "search for sites and paths on the learned potential PET-OMat-S v1.0.0 (81 atoms): 404 s on 8 vCPUs (AMD EPYC).", "PBEsol single points that steer the search in the DFT code, 10 runs (81 atoms): 20 to 43 s each on one H100.", "search for sites and paths on the learned potential PET-OMAD-S v1.0.0, corrected to the DFT points so far, 7 runs (81 atoms): 173 to 1,096 s each on 8 vCPUs (AMD EPYC, Intel Xeon).", "PBEsol points that settle a minimum, and its search for lower states, in the DFT code, 4 runs (81 atoms): 52 to 89 s each on one H100.", "PBEsol points that settle a saddle, and its search for lower states, in the DFT code, 5 runs (81 atoms): 57 to 71 s each on one H100.", "PBEsol single point of a clean slab, with the search for lower states, in the DFT code (80 atoms): 1,131 s on 16 vCPUs (Intel Xeon 6975P-C).", "PBEsol states of a free atom in the DFT code (1 atoms): 15 s on 8 vCPUs (AMD EPYC).", "PBEsol single points for the adatom's vibrations in the DFT code, 6 runs (81 atoms): 32 to 39 s each on one H100.", "r²SCAN+rVV10 single point of a clean slab, with the search for lower states, in the DFT code (80 atoms): 1,281 s on 16 vCPUs (AMD EPYC 9755).", "r²SCAN+rVV10 states of a free atom in the DFT code (1 atoms): 35 s on 8 vCPUs (AMD EPYC).", "r²SCAN+rVV10 points that settle a minimum, and its search for lower states, in the DFT code, 7 runs (81 atoms): 77 to 122 s each on one H100.", "r²SCAN+rVV10 points that settle a saddle, and its search for lower states, in the DFT code, 9 runs (81 atoms): 87 to 169 s each on one H100.", "r²SCAN+rVV10 single points that steer the search in the DFT code, 6 runs (81 atoms): 40 to 67 s each on one H100.", "search for sites and paths on the learned potential PET-OMAD-S v1.0.0, corrected to the DFT points so far (81 atoms): 452 s on 16 vCPUs (AMD EPYC).", "RPBE relaxation of a bulk metal in the DFT code (1 atoms): 10 s on 8 vCPUs (AMD EPYC).", "RPBE relaxation of a clean slab, 2 runs (80 atoms): 607 to 1,824 s each on 16 vCPUs (AMD EPYC 9755, Intel Xeon 6975P-C).", "RPBE single point of a clean slab, with the search for lower states, in the DFT code (80 atoms): 1,165 s on 16 vCPUs (Intel Xeon 6975P-C).", "RPBE states of a free atom in the DFT code (1 atoms): 13 s on 8 vCPUs (AMD EPYC).", "RPBE points that settle a minimum, and its search for lower states, in the DFT code, 3 runs (81 atoms): 108 to 211 s each on one H100.", "RPBE points that settle a saddle, and its search for lower states, in the DFT code, 5 runs (81 atoms): 123 to 178 s each on one H100."]}